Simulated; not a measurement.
{"formula": "AgNiSbS3", "space_group": "P2_12_12_1", "property": "point defect", "of": {"defect": "interstitial H"}, "method": {"name": "r²SCAN supercell at one k-point, searched from several starting structures in PBEsol, corrected for its size, and set against HSE06's band edges", "program": "VASP 6.6.1, with our DFT code for the band edges and the permittivity, and pydefect 0.10.1 for the correction", "known_error": "Hydrogen's levels were 0.07 eV from measured ones on average in eight semiconductors; formation energies were 0.5 eV off for Schottky and Frenkel pairs, nearly all in halides, and a like calculation of neutral oxygen vacancies was 0.8 eV off."}, "notes": ["Charges from +1 to −1 were calculated, in a supercell of 96 atoms whose images lie 12.8 Å apart. There, at one mean-value k-point, away from Γ, VASP relaxed 13 defect structures with PBEsol, and then, with r²SCAN, the best at each charge that the defect held. A relaxation stops, often at its first step in the second functional, once it is predicted to gain under 4 meV more in the first or 8 meV in the second, and that gain is counted. One that runs out of steps may have up to 50 meV left. The size correction (after Kumagai and Oba) uses a static permittivity of 15 to 21 by axis.", "H₂ is taken as no richer than at 1000 K and 1 bar, and all else is at 0 K. Steam and hydrogen's other gaseous compounds are counted only as solids at 0 K, so in a crystal that hydrogen reduces easily the true formation energy is higher.", "Only its likeliest places were calculated, so a lower one may have been missed. Only the nearest neighbours are listed, so longer bonds may be left out.", "The remaining notes are on the crystal's structure and ground state.", "r²SCAN puts Cu's and Ag's filled d levels too high, so such a compound's gap is typically 0.6 to 1.1 eV too narrow, and can close."], "structure": {"cell": {"a": 5.075, "b": 7.727, "c": 13.024}, "sites": [["Ag", "4a", 0.0277, 0.1283, 0.4399], ["Ni", "4a", 0.018, 0.6125, 0.7445], ["Sb", "4a", -0.0054, 0.1524, 0.1333], ["S", "4a", 0.1638, 0.1246, 0.911], ["S", "4a", 0.1952, 0.3563, 0.7097], ["S", "4a", 0.2126, 0.6047, 0.8942]], "relaxed_in": "r²SCAN", "starting_structure": "a calculated one from the Open Quantum Materials Database"}, "values": {"host_band_gap_eV": 1.72, "stable_charges": [1, -1], "further_charges_may_be_stable": true, "transition_levels": [{"charges": "+1/-1", "above_valence_band_eV": 1.13, "below_conduction_band_eV": 0.6}], "formation_energy_with_fermi_level_at_valence_band_top_eV": {"+1": 0.34, "0": 1.48, "-1": 2.59}, "formation_energy_with_fermi_level_in_mid_gap_eV": 1.2, "growth_for_these_energies": {"favours_the_defect": "most", "chemical_potentials_from_elements_at_0_K_eV": {"H": -0.71}, "in_equilibrium_with": ["H₂ gas at 1000 K and 1 bar"]}, "capture_of_a_carrier": {"charge_before": -1, "captures": "hole", "zero_phonon_line_eV": 1.11, "relaxation_energy_eV": 0.18, "mean_phonon_energy_meV": 78, "huang_rhys_factor": null, "classical_barrier_to_nonradiative_capture_eV": 1.23, "emission_peak_if_radiative_eV": 0.93, "emission_width_at_300_K_eV": 0.29}}, "ground_state": {"method": "r²SCAN", "program": "our DFT code", "energy_above_hull_meV_per_atom": 33, "magnetic_order": "none"}, "notes_on_the_results": {"notes": ["Aligned by the mean electrostatic potential, HSE06's valence-band top lies 0.62 eV below r²SCAN's, and its conduction-band bottom 0.44 eV above r²SCAN's, whose gap is 0.67 eV with the supercell's settings. These values leave out spin–orbit coupling, which narrows the ground state's gap by 0.02 eV. Unless it is said below, a deep level stays put while those edges move, so its depth changes by that edge's shift.", "The level (+1/−1) takes more than one electron at once, but there the charge 0 lies 0.02 eV higher, so near that a negative U isn't shown.", "At a charge of +1, it has 1 S at 1.38 Å, and one Ag atom has moved 0.8 Å away from it. At a charge of −1, it has 1 Ni at 1.71 Å and 1 Sb at 1.88 Å.", "At a charge of −1 the defect can capture a hole from the valence-band top, which frees 1.11 eV. The atoms then move, by 3.0 amu^½ Å in mass-weighted distance, and give 0.18 eV to phonons, so the emission peaks at 0.93 eV. Of that relaxation, 0.03 eV is the correction for the cell's size, mostly for the ions' polarisation beyond it. The motion and its forces are only those within the cell. By the forces that set off that motion, the phonons' mean energy is 78 meV, and so the Huang–Rhys factor is 2.3. That makes the band 0.28 eV wide at half its height in the cold, and 0.29 eV at 300 K. The two states' parabolas cross 1.2 eV up, which is the classical barrier to capture without light. Any error in HSE06's gap passes into these energies. This capture is at the level (0/−1), 1.11 eV above the valence-band top and 0.62 eV below the conduction-band bottom. That isn't among the levels above, since the state at a charge of 0 misses being stable by 0.02 eV where it comes nearest. In that state, with one unpaired electron and 57% of the atoms' spin on one Ni, it has 1 Ni at 1.57 Å and 1 Sb at 2.00 Å. Stiff modes rule the phonons' mean energy, and far softer ones the atoms' motion, so that Huang–Rhys factor can't be trusted. In our tests in GaN, this method's emission peaks were 0.15 to 0.9 eV too low."]}, "run_times": {"this_property": ["Our DFT code, r²SCAN single point (24 atoms, 24 k-points): 36 s on 4 vCPUs (Intel Xeon).", "Our DFT code, HSE06 single point with band energies (24 atoms, 30 k-points, bands at 7 k-points): 3.8 min on 32 vCPUs (AMD EPYC).", "Our DFT code, r²SCAN single point with band energies (24 atoms, 48 k-points, bands at 4 k-points): 69 s on 4 vCPUs (Intel Xeon).", "Our DFT code, r²SCAN DFPT Γ-point phonons, permittivity and Born charges with their ground state (24 atoms, 80 k-points, further k-points of its own for the field's response): 9.6 min on 16 vCPUs (Intel Xeon).", "pydefect, finite-size charge corrections, 14 runs: 2 to 3 s each on 4 vCPUs, summing to 29 s.", "Its runs, timed or not, include those on the perfect crystal, and any on an element, but not those behind its hull of competing phases."]}}